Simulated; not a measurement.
{"formula": "Ba2Ga3Al", "space_group": "Cm", "property": "orbital make-up of the electronic states", "method": {"name": "r²SCAN, with Löwdin's projections of the states", "program": "our DFT code", "known_error": "In our tests on 61 crystals, our DFT code and VASP agreed within 0.05 eV on a centre and 1 point on a share nine times in ten, but another choice of orbitals often changes a share by 10 to 60% of itself, and typically moves a centre by 0.1 eV, or by 0.3 for an early metal's d and 0.7 for a metal's p."}, "notes": ["Our DFT code projects the states on free atoms' orbitals, made orthogonal by Löwdin's method, and our own script averages over energy, so counts and shares are approximate.", "A shell's centre is the mean energy of the middle 80% of its filled states, over all its element's atoms, and its marks are the means around their 10% and 90% points. Its count includes its share of the bonds, so a formally empty shell has one too.", "Energies are from the Fermi level, and states are counted down to −17 eV. A shell may have gaps between its marks, so its centre is a mean and needn't be a level. Weight in a distant band can pull a mark far out, and the centre too.", "Densities of states are of both spins, and are converged to about 5%, except beside narrow peaks and in dips. Those at the Fermi level are averaged over about 0.1 eV, so beside a steep edge they take in its tail.", "The rest of the states lies in shells that aren't named, such as most elements' outer s, or in no orbital, as between the atoms. Most metals' empty p shells aren't projected on, so their neighbours' counts and shares take in part of that weight.", "The empty d shell of Ba is projected on for the shares, and not for the counts.", "The d shell of Ba is wide enough to take in part of the neighbours' states, so its weight at the Fermi level can be too high.", "These states are calculated without spin–orbit coupling, which would split Ba 5p."], "structure": {"cell": {"a": 11.266, "b": 4.903, "c": 7.745, "beta": 133.07}, "sites": [["Ba", "2a", 0, 0, 0], ["Ba", "2a", 0.4975, 0, 0.3744], ["Ga", "2a", 0.1706, 0, 0.7666], ["Ga", "2a", 0.6697, 0, 0.9513], ["Ga", "2a", 0.8255, 0, 0.4245], ["Al", "2a", 0.3278, 0, 0.6089]], "relaxed_in": "r²SCAN", "starting_structure": "a calculated one from the Materials Project"}, "values": {"filled_shells": {"Ba 5p": {"electrons_per_atom": 5.9, "centre_eV": -14.07, "lower_mark_eV": -14.5, "upper_mark_eV": -13.0}, "Ga 4s": {"electrons_per_atom": 1.3, "centre_eV": -6.29, "lower_mark_eV": -8.1, "upper_mark_eV": -3.3}, "Ga 4p": {"electrons_per_atom": 2.5, "centre_eV": -2.46, "lower_mark_eV": -7.9, "upper_mark_eV": -0.8}, "Al 3p": {"electrons_per_atom": 2.4, "centre_eV": -2.65, "lower_mark_eV": -8.5, "upper_mark_eV": -0.8}}, "states_at_the_fermi_level_per_eV_per_atom": 0.13, "mean_states_per_eV_per_atom_in_ranges_from_the_fermi_level": {"−1.5 to 0 eV": 0.47, "−0.3 to 0 eV": 0.13, "0 to 0.3 eV": 0.12, "0 to 1.5 eV": 0.58}, "shares_at_the_fermi_level_percent": {"Ga 4p": 38, "Ba 5d": 28, "Al 3p": 14, "Ga 4s": 11, "the rest": 10}, "states_at_the_fermi_level_per_eV_per_atom_of_its_element": {"Ba 5d": 0.11, "Ga 4s": 0.029, "Ga 4p": 0.099, "Al 3p": 0.11}}, "ground_state": {"method": "r²SCAN", "program": "our DFT code", "energy_above_hull_meV_per_atom": 39, "magnetic_order": "none"}, "notes_on_the_results": {"notes": ["Within 1.5 eV of the Fermi level the density of states, per eV and atom and averaged over about 0.1 eV, is highest (0.94) at +1.15 eV. Within 1.5 eV of the Fermi level it is lowest (0.12) at +0.20 eV."]}, "run_times": {"this_property": ["Our DFT code, r²SCAN single point with density of states, 2 runs (6 atoms, 9×9×9 k-mesh, 16×16×16 k-mesh for the density of states): 96 s to 1.9 min each on 16 vCPUs.", "Of these, the runs added for the analysis of the shells (methods run: r²SCAN) used 26 vCPU-minutes.", "Of these, the runs added for the analysis of the Fermi level (methods run: r²SCAN) used 30 vCPU-minutes.", "A calculation may also rest on runs that weren't added for it."]}}